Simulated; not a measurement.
{"formula": "Cr2B3", "space_group": "Cmcm", "property": "magnetic ordering temperature, exchange couplings and magnons", "method": {"name": "r²SCAN linear response, with a classical Monte Carlo", "program": "The DFT code and UppASD 6.0.2"}, "notes": ["The spins are turned slightly, with all the electrons free to relax, and the energy is mapped on E = −Σ J e·e over pairs of unit vectors, so a positive J favours parallel spins.", "The model leaves out anisotropy, which can hold a collinear order against a small gain.", "The Curie–Weiss temperature is much rougher than an ordering temperature, and can have the wrong sign where couplings compete.", "A coupling's neighbours are the number of such pairs that an atom of its first site has, on average.", "An element's sites are numbered as they come in the structure.", "The remaining notes are on the crystal's structure and ground state.", "r²SCAN puts the magnetic metals Cr, Fe and Co too low in energy beside many of their compounds, so one that has been made can seem unstable, most of all where that element is among its competing phases.", "r²SCAN can give a metal moments that are too large, or that the real one lacks, and can choose the wrong order."], "caution": "The crystal's structure or ground state is in some doubt; see the notes after the results.", "structure": {"cell": {"a": 3.011, "b": 18.015, "c": 2.935}, "sites": [["Cr", "4c", 0, 0.0731, 0.25], ["Cr", "4c", 0, 0.7964, 0.25], ["B", "4c", 0, 0.3813, 0.25], ["B", "4c", 0, 0.4762, 0.25], ["B", "4c", 0, 0.6722, 0.25]], "relaxed_in": "r²SCAN", "starting_structure": "a measured one from the Crystallography Open Database"}, "values": {"neel_temperature_K": null, "mean_field_temperature_K": null, "curie_weiss_temperature_K": 26, "model_keeps_the_order": false, "magnon_bandwidth_meV": null, "mean_spins_with_what_they_induce_μB": {"Cr1": 1.66, "Cr2": 0.86}, "chief_couplings": [{"pair": "Cr2–Cr2", "distance_Å": 2.69, "neighbours": 2, "spins": "parallel", "J_meV": 6.8}, {"pair": "Cr2–Cr2", "distance_Å": 2.69, "neighbours": 2, "spins": "opposed", "J_meV": 2.3}, {"pair": "Cr2–Cr2", "distance_Å": 2.94, "neighbours": 2, "spins": "opposed", "J_meV": -15.6}, {"pair": "Cr2–Cr2", "distance_Å": 3.01, "neighbours": 2, "spins": "parallel", "J_meV": -11.6}, {"pair": "Cr1–Cr2", "distance_Å": 2.77, "neighbours": 1, "spins": "parallel", "J_meV": -31.1}, {"pair": "Cr1–Cr2", "distance_Å": 2.77, "neighbours": 1, "spins": "opposed", "J_meV": -15.2}, {"pair": "Cr1–Cr2", "distance_Å": 4.29, "neighbours": 2, "spins": "parallel", "J_meV": 11.6}, {"pair": "Cr1–Cr1", "distance_Å": 2.94, "neighbours": 2, "spins": "opposed", "J_meV": -21.0}, {"pair": "Cr1–Cr1", "distance_Å": 3.01, "neighbours": 4, "spins": "25% opposed", "J_meV": {"from": 24.7, "to": 33.8}}]}, "ground_state": {"method": "r²SCAN", "program": "dft", "energy_above_hull_meV_per_atom": 12, "magnetic_order": "antiferromagnetic"}, "notes_on_the_results": {"notes": ["In this calculation it is a metal.", "All of one atom's couplings add up to: Cr1 +134, Cr2 +27.5 meV. In such a sum each counts as positive where it favours this order. The model fades them out between 12 and 24 Å, and each sum is of the faded ones, though the chief couplings are given whole. Pairs that the crystal's symmetry relates have different couplings in this order, which no Heisenberg model on a rigid lattice would give. One cause may be that the order strains the cell, so that the pairs' lengths differ from those listed by up to 0.02 Å. The couplings are therefore averaged, and then add up to: Cr1 +133, Cr2 +25.5 meV. In the model, parallel spins lie 47 meV per spin above this order, with the structure held.", "Cooled in UppASD, the model ends in a spiral or canted state, 11 meV per spin below this order. That gain is 21.9% of the cooled state's energy. In that state the Cr1–Cr2 pairs at 2.77 Å that are opposed in this order have a mean cosine of +0.43, and the Cr1–Cr2 pairs at 2.77 Å that are parallel in this order have a mean cosine of −0.43. That is for the averaged couplings. With those that were calculated, a small turn lowers this order's energy markedly, so a canted state or another order may lie lower.", "In a classical Monte Carlo (UppASD) the cooled state orders at 277 K, against 520 K in mean field. Since that state isn't the collinear order that was calculated, neither of its temperatures is given as a value. Couplings from small turns may not hold so far from the calculated order, so they suggest only that turning some spins would lower it. Pairs with the small moments of Cr2 carry 62% of the couplings. Such moments change their size as they turn, which the model leaves out, so the temperatures are rough.", "The response is on a k-mesh of 800 points, with a smearing of 0.1 eV.", "A metal's distant couplings converge slowly. In our test on 142 metals of up to 16 atoms, by the force theorem, a k-mesh 1.5 times as fine, with the couplings faded out by 36 Å, changed the mean-field temperature by a median 1%. It changed those stiffnesses and magnon speeds that we would give as values by a median 3%, and one in ten by over 14%, and it reversed the order's stability against small turns in 9 of the metals.", "The remaining notes are on the crystal's structure and ground state.", "In its magnetic order, a distortion strains the crystal by up to 0.2% and shifts atoms by up to 0.01 Å, which is averaged out in the structure that is given."]}, "run_times": {"this_property": ["r²SCAN single point (20 atoms, 135 k-points, spin-polarised, light settings): 6 s on 16 vCPUs (AMD EPYC).", "r²SCAN single point with exchange couplings (20 atoms, 800 k-points, spin-polarised): 2.1 h on 16 vCPUs (Intel Xeon).", "UppASD, classical Heisenberg Monte Carlo temperature scan with the model's ground state (8 spins and 11,648 couplings per cell, supercells of some thousands of spins): 22 min on 4 vCPUs (AMD EPYC).", "Together these used 35 vCPU-hours."]}}